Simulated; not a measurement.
{"formula": "Sc2MgC", "space_group": "R-3m", "property": "relaxed structure and formation energy", "method": {"name": "r²SCAN", "program": "dft", "known_error": "On alloys and other crystals with few anions or none in our tests, it missed measured formation enthalpies by 0.05 eV per atom and volumes by 1.5% on average. Its competing phases and elements may have used any of our builds. Put on one zero, their energies agreed within 0.13 meV per atom in nine of ten, but about one magnetic run in fifty ended in another state."}, "notes": ["A learned potential took the relaxation's first steps, and DFT finished it. No distortion of lower symmetry was looked for, except any that an order of spins or orbitals brings, so the crystal may be unstable against one.", "The hull is built from a list of measured and predicted phases of these elements, in the same method. Most of those were relaxed by a learned potential and then loosely by DFT, which in a few left the potential's cell as it was.", "In our tests the cohesive energies of 22 transition metals missed by 0.4 eV per atom on average, and a compound carries its elements' errors in proportion.", "The states at the Fermi level are averaged over about 0.1 eV.", "The formation energy is relative to hcp Sc (ferromagnetic in r²SCAN, unlike the real metal; the moments lower that metal by about 40 meV per Sc atom), hcp Mg and graphite.", "Our list of phases has no other structure of this formula, so none was compared."], "caution": "Some of these results are doubtful; see the notes after them.", "values": {"formation_energy_eV_per_atom": -0.452, "energy_above_hull_meV_per_atom": 0, "cohesive_energy_eV_per_atom": 4.8, "band_gap_eV": 0.0, "states_at_fermi_level_per_eV_per_atom": 0.36, "unenhanced_sommerfeld_coefficient_mJ_per_K2_per_mol_of_atoms": 0.85, "density_g_per_cm3": 2.72, "volume_Å3_per_atom": 19.28, "magnetic_order": "antiferromagnetic", "kind_of_order_is_decided_in_this_method": true, "net_moment_μB_per_formula_unit": 0.0, "dimensions_of_bonding": 3, "is_polar": false, "nearest_neighbours_Å": {"Sc–C": 2.27, "Mg–Mg": 3.32}, "neighbours": {"Sc": "3 C at 2.27 Å, 9 Sc (3 at 3.11 and 6 at 3.32 Å) and 3 Mg at 3.41 Å", "Mg": "6 Mg at 3.32 Å and 6 Sc at 3.41 Å [cuboctahedron]", "C": "6 Sc at 2.27 Å [CSc₆ octahedron, angles 86 to 94°]"}, "lowest_mixture_of_other_formulas": [{"formula": "Sc2Mg2C", "space_group": "R-3m", "share_of_atoms": 0.625, "formation_energy_eV_per_atom": -0.358, "structure_is_from": "Alexandria"}, {"formula": "Sc2C", "space_group": "R-3m", "share_of_atoms": 0.375, "formation_energy_eV_per_atom": -0.579, "structure_is_by_analogy": true}], "energy_above_that_mixture_meV_per_atom": -12}, "structure": {"cell": {"a": 3.317, "c": 24.285}, "sites": [["Sc", "6c", 0, 0, 0.2171], ["Mg", "3a", 0, 0, 0], ["C", "3b", 0, 0, 0.5]], "relaxed_in": "r²SCAN", "before_relaxation": {"source": "a calculated one from the Alexandria database", "space_group": "R-3m", "cell": {"a": 3.318, "c": 24.419}, "sites": [["Sc", "6c", 0, 0, 0.217], ["Mg", "3a", 0, 0, 0], ["C", "3b", 0, 0, 0.5]]}}, "notes_on_the_results": {"notes": ["Through its 3 C, Sc shares edges with 3 Sc, and corners with 9 Sc (Sc–C–Sc 94 to 180°). That count leaves out Mg.", "The relaxed crystal is itself among the listed phases, one from Alexandria.", "Only some starts reach its moments, and DFT often gives such a metal moments that the real one lacks, so this one's may not be real."]}, "run_times": {"relaxation_and_ground_state": ["The learned potential PET-MAD, first guess at the structure, which DFT may not use (4 atoms): 10 s on 4 vCPUs (AMD EPYC).", "r²SCAN single point, 8 runs: from 6 s (4 atoms, 512 k-points, light settings) to 12 s (4 atoms, 512 k-points, spin-polarised, light settings) on 4 vCPUs (AMD EPYC), summing to 68 s.", "r²SCAN single point, 3 runs (8 atoms, spin-polarised): from 6 s (256 k-points, light settings) to 15 s (1,600 k-points) on 16 vCPUs (AMD EPYC), summing to 30 s.", "r²SCAN relaxation, 2 runs (4 atoms, 578 k-points): 16 s (spin-polarised, 5 steps) and 17 s (6 steps) on 4 vCPUs (AMD EPYC).", "r²SCAN relaxation, 3 runs: from 11 s (8 atoms, 242 k-points, spin-polarised, 4 steps) to 17 s (4 atoms, 3,200 k-points, spin-polarised, 3 steps) on 16 vCPUs (AMD EPYC), summing to 40 s.", "r²SCAN single point with band energies (8 atoms, 1,600 k-points, bands at 165 k-points, spin-polarised): 22 s on 16 vCPUs (AMD EPYC).", "Together these used 32 vCPU-minutes."]}}